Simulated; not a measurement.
{"formula": "Ta9VO25", "space_group": "I-4", "property": "vacancy", "of": {"defect": "Ta vacancy", "site": ["Ta", "8g", 0.1184, 0.6764, 0.997], "charge": 0}, "method": {"name": "r²SCAN supercell, relaxed in a fixed cell", "program": "dft", "known_error": "In 25 pure metals the vacancy's energy was 0.3 eV from the measured one on average and up to 1.1 eV off, and five vacancies other than O's in compounds with a gap were 0.2 to 1.1 eV too low; no alloy or metallic compound was checked, and of magnetic compounds only two oxides, whose O vacancies were 0.3 and 0.9 eV too high."}, "notes": ["It is in a supercell of 105 atoms that repeats every 11.5 Å.", "In the compound the chemical potential of Ta is at most its element's, and wherever it is lower, the vacancy costs less by as much.", "Only the neutral defect was calculated, though in a crystal with a gap a charged one may cost less.", "An element's sites are numbered in the order in which the structure lists them.", "The values leave out spin–orbit coupling.", "The remaining notes are on the crystal's structure and ground state.", "In our tests on thirteen oxides of pentavalent V, the gap in r²SCAN was from 13% narrower than the measured one to 30% wider, and more often wider."], "structure": {"cell": {"a": 15.734, "c": 3.828}, "sites": [["Ta", "2a", 0, 0, 0], ["Ta", "8g", 0.1033, 0.2201, 0.9984], ["Ta", "8g", 0.1184, 0.6764, 0.997], ["V", "2c", 0, 0.5, 0.25], ["O", "2b", 0, 0, 0.5], ["O", "8g", 0.0114, 0.7211, 0.9954], ["O", "8g", 0.052, 0.1157, 0], ["O", "8g", 0.0563, 0.4275, 0.4885], ["O", "8g", 0.1128, 0.2524, 0.4975], ["O", "8g", 0.1475, 0.6585, 0.5024], ["O", "8g", 0.1767, 0.7833, 0.0066]], "relaxed_in": "r²SCAN", "starting_structure": "a calculated one from the Materials Project"}, "values": {"formation_energy_with_its_atom_put_in_its_element_eV": 14.89, "the_same_with_no_atom_moved_eV": 20.01, "element_as": "bcc Ta (space group Im-3m)", "change_of_net_moment_muB": 1.0}, "ground_state": {"method": "r²SCAN", "program": "dft", "energy_above_hull_meV_per_atom": 0, "magnetic_order": "none"}, "notes_on_the_results": {"notes": ["Of the sites that DFT relaxed, the cheapest is Ta3.", "Relaxing moves the nearest atoms: 5 O by between 0.70 Å inwards and 0.23 Å outwards. That counts only the distance from the site, and the whole move is up to 1.50 Å. The distances that shorten by 0.4 Å or more, to under 3.6 Å, are 1 O–O from 2.78 to 1.20 Å, 1 O–O from 2.77 to 1.70 Å, 1 O–Ta from 4.25 to 3.15 Å, 1 O–O from 3.05 to 2.42 Å, 1 O–O from 3.93 to 3.17 Å, 1 O–O from 3.83 to 3.17 Å and 1 more, which may include new bonds.", "The crystal's gap in r²SCAN is 3.03 eV, and the vacancy leaves 2.0 empty states in it, about 2.0 eV above the valence band, and 1.0 empty states in it, about 2.4 eV above the valence band.", "A learned potential (PET-OMat) gave DFT its first guesses. It also pushed the atoms around this vacancy to look for other minima, and the lowest that it reached in that way led DFT to a higher form. From the undistorted crystal, DFT reached the same energy. 12 further starting structures for DFT, on two of the sites, had a new bond or two between the vacancy's anions. Those gave no clearly lower form. Also relaxed: Ta3 from a starting structure with bonded anions, 0.18 eV higher (its largest move is O's 2.89 Å, its shortest new contact is O–O at 1.32 Å and its highest filled level lies about 0.5 eV above the valence band); Ta2 from a pushed guess, 0.23 eV higher (its largest move is O's 2.93 Å, its shortest new contact is O–O at 1.31 Å and its highest filled level lies about 0.4 eV above the valence band); Ta3 from a pushed guess, 0.28 eV higher (its largest move is O's 2.93 Å, its shortest new contact is O–O at 1.31 Å and its highest filled level lies about 0.5 eV above the valence band); Ta2 from its first guess, 0.32 eV higher; Ta3 from a starting structure with bonded anions, 0.64 eV higher; Ta2 from a starting structure with bonded anions, 0.93 eV higher; Ta2 from a starting structure with bonded anions, 1.00 eV higher; Ta3 from a starting structure with bonded anions, 1.21 eV higher; Ta2 from a starting structure with bonded anions, 3.27 eV higher; Ta2 from a starting structure with bonded anions, 3.33 eV higher; Ta3 from a starting structure with bonded anions, 3.69 eV higher; Ta3 from a starting structure with bonded anions, 4.13 eV higher; and 2 more. A further site was relaxed only with that potential, which puts Ta1 higher, though it can misrank them."]}, "run_times": {"this_property": ["The learned potential PET-OMat, relaxations of a supercell with a vacancy (104 atoms, 3 defect positions): 8.9 min on 16 vCPUs (AMD EPYC).", "r²SCAN relaxation in a fixed cell, 37 runs (4 k-points): from 46 s (105 atoms, 7 steps) to 3.9 min (104 atoms, spin-polarised, 16 steps) on 16 vCPUs (AMD EPYC), summing to 85 min.", "r²SCAN single point, 40 runs: from 15 s (35 atoms, 81 k-points) to 6.4 min (104 atoms, 3×3×3 k-mesh, spin-polarised) on 16 vCPUs (AMD EPYC), summing to 38 min.", "Together these used 35 vCPU-hours.", "Its runs, timed or not, include those on the perfect crystal, but not any shared ones behind its element's energy."]}}